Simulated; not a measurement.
{"formula": "AgVO3·H2O", "space_group": "Pnma", "property": "spin–orbit splittings at the band edges", "method": {"name": "r²SCAN with spin–orbit coupling", "program": "dft", "known_error": "In our tests on 11 semiconductors with no atom heavier than tellurium, r²SCAN's split-off energies were typically 5% under the measured ones (in Carrier and Wei, arXiv:cond-mat/0403409), while its gaps are usually too narrow, and its spin splittings have had only one test against measurement (Sakano et al., arXiv:1205.3005)."}, "notes": ["The bands, and so the gap, were made self-consistent with spin–orbit coupling, with no atom moved.", "The crystal has an inversion, which with time reversal keeps every level twofold, so no band's spins are split.", "Coordinates of k are in the reciprocal axes of the conventional cell.", "The remaining notes are on the crystal's structure and ground state.", "r²SCAN+rVV10 puts Cu's and Ag's filled d levels too high, so such a compound's gap is typically 0.8 to 1.5 eV too narrow, and can close."], "values": {"r²SCAN_gap_without_the_coupling_eV": 2.09, "r²SCAN_gap_with_the_coupling_eV": 2.06, "valence_top_at": "Γ", "conduction_bottom_at": "near k = (0.5, 0.39, 0.11)", "valence_spin_splitting_meV": 0, "valence_spin_splitting_coefficient_α_eV_Å": 0, "conduction_spin_splitting_meV": 0, "conduction_spin_splitting_coefficient_α_eV_Å": 0}, "structure": {"cell": {"a": 6.565, "b": 3.69, "c": 15.382}, "sites": [["Ag", "4c", 0.0862, 0.25, 0.0941], ["V", "4c", 0.3804, 0.25, 0.9387], ["O", "4c", 0.0842, 0.25, 0.4685], ["O", "4c", 0.1243, 0.25, 0.9453], ["O", "4c", 0.1994, 0.25, 0.2281], ["O", "4c", 0.4513, 0.25, 0.8372], ["H", "8d", 0.1427, 0.0449, 0.2607]], "relaxed_in": "r²SCAN+rVV10", "starting_structure": "a calculated one from the Materials Project"}, "ground_state": {"method": "r²SCAN+rVV10", "program": "dft", "energy_above_hull_meV_per_atom": 57, "magnetic_order": "none"}, "notes_on_the_results": {"notes": ["Without the coupling, neither edge is a threefold level that lies clear of the other bands, so no split-off energy is given."]}, "run_times": {"this_property": ["r²SCAN single point (32 atoms, 24 k-points): 13 s on 4 vCPUs (AMD EPYC).", "r²SCAN single point (32 atoms, 108 k-points): 7 s on 16 vCPUs (AMD EPYC).", "r²SCAN single point with band energies, 3 runs (32 atoms, 24 k-points): from 10 s (bands at 36 k-points) to 12 s (bands at 58 k-points) on 16 vCPUs (AMD EPYC), summing to 33 s.", "r²SCAN+SOC single point with band energies (32 atoms, 24 k-points, with a search for the band edges over many further k-points): 31 s on 16 vCPUs (AMD EPYC).", "Together these used 20 vCPU-minutes."]}}